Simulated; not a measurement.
{"formula": "Ti3PoCl7", "space_group": "P3m1", "property": "magnetic ground state among collinear orders", "method": {"name": "r²SCAN+U+rVV10 (U = 1.4 eV on Ti)", "program": "dft", "known_error": "On oxides and halides with a U in our tests, it told rightly whether a magnet has a net moment or is an antiferromagnet in 158 of 184, missed measured ordered moments by 0.3 μB on average, and gave an order to 10 of 11 that really have none."}, "notes": ["The moments are spins alone, and a site's is that within a sphere whose radius is about 0.4 of its atom's shortest bond.", "The values with spin–orbit coupling rest on a further run, with no atom moved and the spins started along c. All the others leave it out.", "Nearly all the compounds of Po from which the hull is built are copies of like elements' compounds, so a missing competing phase is likelier than usual.", "Without spin–orbit coupling, the gap in r²SCAN+U+rVV10 of a compound of Pb, Bi or Po can be far wider than the real one, as it is in PbTe and Bi₂Te₃.", "With spin–orbit coupling a gap in r²SCAN+U+rVV10 is usually too narrow, so it needn't be nearer the real one than the gap without.", "A U can give moments to a compound with one d electron that really has none, as it does the metal SrVO₃, and VO₂, whose ions really pair."], "caution": "Some of these results are doubtful; see the notes after them.", "values": {"magnetic_order": "ferromagnetic", "kind_of_order_is_decided_in_this_method": false, "net_moment_μB_per_formula_unit": 3.0, "magnetisation_T": 0.12, "site_moments_μB": {"Ti": 0.87, "Po": -0.09}, "with_spin_orbit": {"sizes_of_spin_moments_μB": {"Ti": 0.87}, "net_spin_moment_μB_per_formula_unit": 3.03}, "without_it_on_the_same_k_points": {"sizes_of_spin_moments_μB": {"Ti": 0.87}, "net_spin_moment_μB_per_formula_unit": 3.0}, "list_of_orders": [{"order": "parallel spins", "energy_meV_per_magnetic_atom": 0}, {"order": "spins opposed in none of the Ti–Ti pairs at 3.55 Å, none at 3.70 Å and all at 6.37 Å", "energy_meV_per_magnetic_atom": 0.3}, {"order": "spins opposed in none of the Ti–Ti pairs at 3.55 Å, 2/3 at 3.70 Å and none at 6.37 Å", "energy_meV_per_magnetic_atom": 1.6}, {"order": "spins opposed in none of the Ti–Ti pairs at 3.55 Å, 2/3 at 3.70 Å and all at 6.37 Å", "energy_meV_per_magnetic_atom": 1.8}]}, "structure": {"cell": {"a": 7.252, "c": 6.365}, "sites": [["Ti", "3d", 0.1631, 0.8369, 0], ["Po", "1a", 0, 0, 0.3049], ["Cl", "1b", "1/3", "2/3", 0.766], ["Cl", "3d", 0.4921, 0.5079, 0.2017], ["Cl", "3d", 0.8387, 0.1613, 0.7885]], "relaxed_in": "r²SCAN+U+rVV10 (U = 1.4 eV on Ti)", "starting_structure": "a guess, made by putting other elements into another crystal's structure, with its cell estimated from like compounds, by learned potentials and a fit to DFT's volumes"}, "ground_state": {"method": "r²SCAN+U+rVV10", "program": "dft", "energy_above_hull_meV_per_atom": 65}, "notes_on_the_results": {"notes": ["By their coarse meshes of k-points, the list's energies can be several meV off.", "The magnetic order is undecided, since the lowest states are too close to rank with confidence. One of them has opposed spins and no net moment, and the values are for another.", "This is the lowest state found from 15 collinear starts. The list's distances and energies, per Ti, are from rougher runs with fewer k-points, on the structure relaxed from parallel spins. With the full k-points, and relaxed only where that promised a gain, the best other state lies 0.3 meV per Ti higher. The gap depends on the order: in r²SCAN+U+rVV10 and on the same k-points, another state, with opposed spins and no net moment, has a gap that is 0.07 eV wider. In the rougher runs, an opposed order at +1.8 meV per Ti has a gap in r²SCAN+U+rVV10 that is 0.18 eV wider than parallel spins'. The list leaves out further states, from +4.6 up.", "The electrons with a U may settle in several states, and this is the lowest that a search found in this cell."]}}